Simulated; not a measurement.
{"material": "amorphous Si₆₈Al₃₂ oxynitride with 68% N", "family": "silicate glasses and oxynitrides", "design": {"base": "Si", "second": "Al", "second_percent": 32, "third": null, "third_percent": 0, "fourth": null, "fourth_percent": 0, "nitrogen": 68}, "nominal_atomic_percent": {"Al": 13.48, "N": 39.35, "O": 18.52, "Si": 28.65}, "method": "One cell of this glass, which learned potentials quenched from the melt and DFT then relaxed. One cell's values scatter about the glass's. Springs kept the hot anions from pairing. So fast a quench leaves more disorder than a real glass has, and the composition may really crystallise or unmix. VASP then calculated the cells in r²SCAN+rVV10 at one k-point, without spin. A cell counts as relaxed if no force is over 0.15 eV/Å. A learned potential proposes how the ions follow a strain or a field, and directions in which it slides are pinned. That can leave one cell's modulus a fifth too high. The moduli are Voigt's averages, an upper bound. Neighbours are counted within 1.32 times the cation's usual distance to its three nearest anions, and their means are over the cations. The mean bond length averages each kind of bond's median. The formation energy is from the elements' crystals and molecules, whose runs had their own cutoff and k-meshes, with no correction. The electrons' responses are plain r²SCAN's. The spectrum is of independent electrons on a finer mesh, with the empty bands raised by HSE06's shift. Tauc's line is fitted where α is 30,000 to 200,000 per cm, and no gap is given where it ends well below the cells' lowest transitions. The index is at 633 nm, from ε∞ in a finite field, with that spectrum's dispersion.", "check_against_measurements": {"summary": "Against measurements on dense films and bulk glasses of oxides and oxynitrides, this method's mean error, and its root-mean-square error in a change, were: density 1% low and 5% (45 cases); Young's modulus 18% low and 21% (29 cases); index 1% high and 3% (34 cases); dielectric constant κ 3% low and 37% (76 cases); Tauc gap 13% low and 23% (31 cases, and 1 with no value). Over amorphous materials of all sorts, they were 1% high and 2% for 50 bond lengths, and 1% high and 13% for 53 coordination numbers. No formation energy or thermal conductivity was compared.", "properties": {"density": {"bar": "met", "least_change_taken_as_resolved": "12%"}, "Young's modulus": {"bar": "missed, with an error in a change of 21% (23% among films), against a bar of 11% and 64% for predicting no change", "least_change_taken_as_resolved": "26%"}, "refractive index": {"bar": "missed, with an error in a change of 4.1% among films, against a bar of 3.5% and 19% for predicting no change", "least_change_taken_as_resolved": "7%"}, "dielectric constant κ": {"bar": "missed, with an error in a change of 37% (45% among films), against a bar of 15% and 90% for predicting no change", "least_change_taken_as_resolved": "45%"}, "Tauc gap": {"bar": "missed, with an error in a change of 23%, against a bar of 9% and 39% for predicting no change", "least_change_taken_as_resolved": "26%"}, "mean bond length": {"bar": "missed, with an error in a change of 2.7% among films, against a bar of 2% and 22% for predicting no change", "least_change_taken_as_resolved": "4%"}, "mean coordination number": {"bar": "missed, with an error in a change of 13% (15% among films), against a bar of 10% and 69% for predicting no change", "least_change_taken_as_resolved": "17%"}}}, "atoms_in_the_cell": {"Al": 14, "N": 40, "O": 19, "Si": 29}, "density_g_per_cm3": 2.923, "youngs_modulus_gpa": 192.664, "mean_coordination": 4.116, "mean_bond_length_angstrom": 1.766, "formation_energy_ev_per_atom": -1.671, "bulk_modulus_gpa": 142.58, "shear_modulus_gpa": 75.567, "failures": [], "structure_from_the_learned_potential": {"cubic_cell_side_angstrom": 10.559, "positions_angstrom": {"Al": [[1.483, 7.423, 5.213], [9.289, 1.291, 8.363], [0.858, 3.785, 5.446], [7.777, 8.155, 0.917], [4.79, 6.649, 4.197], [5.901, 2.797, 3.535], [4.091, 2.813, 6.319], [1.151, 10.28, 9.695], [0.427, 1.127, 4.097], [6.471, 5.331, 10.347], [4.088, 6.861, 9.36], [7.291, 7.54, 5.055], [6.338, 7.968, 8.201], [3.102, 1.25, 10.546]], "N": [[6.053, 1.022, 2.826], [4.291, 7.944, 0.306], [4.535, 1.74, 7.837], [9.9, 2.666, 4.346], [4.108, 2.855, 2.582], [7.369, 3.76, 2.964], [2.941, 8.485, 4.916], [9.06, 5.78, 2.806], [0.275, 10.26, 3.018], [9.772, 9.097, 7.057], [10.066, 3.507, 1.697], [3.538, 0.769, 4.172], [9.131, 2.775, 9.243], [1.207, 1.192, 0.448], [2.067, 4.044, 0.876], [6.416, 3.741, 9.287], [9.074, 0.816, 6.384], [4.081, 2.702, 10.298], [9.472, 8.394, 1.608], [5.728, 9.689, 8.754], [7.938, 8.24, 9.394], [1.638, 9.078, 0.987], [4.68, 5.197, 0.632], [3.089, 10.258, 9.481], [4.483, 7.277, 7.468], [6.656, 6.685, 1.455], [1.247, 0.257, 5.604], [8.174, 4.765, 0.343], [1.578, 1.925, 2.822], [2.513, 3.097, 5.298], [7.091, 9.884, 0.831], [0.117, 7.682, 4.073], [8.618, 6.207, 5.463], [0.323, 8.584, 9.493], [10.376, 3.231, 6.86], [3.466, 0.094, 1.52], [0.272, 6.193, 0.655], [3.885, 9.955, 6.678], [2.293, 6.377, 9.39], [8.396, 9.067, 4.382]], "O": [[1.65, 7.476, 6.966], [0.603, 4.423, 9.167], [10.128, 6.726, 8.25], [4.054, 5.656, 5.415], [6.424, 5.656, 6.671], [7.826, 3.458, 5.965], [5.877, 6.536, 9.22], [5.457, 8.026, 5.115], [8.62, 4.962, 7.917], [0.415, 0.587, 8.286], [7.292, 8.572, 6.662], [8.599, 1.299, 2.517], [0.673, 5.452, 4.906], [5.295, 2.951, 5.119], [7.251, 1.98, 0.513], [6.508, 6.197, 3.944], [4.013, 6.802, 2.721], [4.323, 4.25, 7.623], [8.196, 0.257, 9.036]], "Si": [[7.781, 3.212, 10.149], [9.441, 8.205, 8.532], [0.123, 10.518, 6.773], [9.805, 8.901, 3.263], [4.969, 3.035, 8.884], [2.84, 10.202, 5.287], [3.806, 3.791, 1.026], [1.128, 7.19, 8.436], [9.148, 2.531, 5.875], [7.363, 5.5, 2.699], [7.259, 0.81, 1.654], [9.846, 6.222, 4.296], [0.277, 7.967, 0.679], [9.859, 3.975, 8.321], [7.132, 9.862, 9.685], [9.57, 5.138, 1.275], [0.999, 2.753, 1.392], [1.481, 0.091, 1.89], [2.926, 2.402, 3.831], [4.427, 0.831, 2.717], [8.901, 2.883, 2.86], [4.876, 6.739, 1.375], [8.476, 9.574, 6.013], [3.302, 9.248, 0.448], [1.415, 5.238, 10.33], [4.404, 0.044, 8.168], [4.81, 5.656, 6.842], [7.924, 5.038, 6.466], [4.163, 8.365, 6.152]]}}, "structure_relaxed_by_dft": {"cubic_cell_side_angstrom": 10.532, "positions_angstrom": {"Al": [[1.48, 7.361, 5.19], [9.274, 1.284, 8.346], [0.85, 3.784, 5.442], [7.758, 8.127, 0.905], [4.753, 6.617, 4.184], [5.897, 2.783, 3.552], [4.065, 2.826, 6.313], [1.147, 10.253, 9.673], [0.434, 1.127, 4.083], [6.451, 5.318, 10.32], [4.083, 6.874, 9.315], [7.248, 7.511, 5.026], [6.32, 7.948, 8.165], [3.091, 1.241, 10.497]], "N": [[6.053, 1.004, 2.846], [4.296, 7.929, 0.3], [4.51, 1.746, 7.812], [9.881, 2.661, 4.336], [4.113, 2.831, 2.585], [7.356, 3.741, 2.963], [2.916, 8.459, 4.894], [9.036, 5.779, 2.799], [0.28, 10.242, 3.004], [9.732, 9.056, 7.033], [10.046, 3.509, 1.696], [3.518, 0.762, 4.149], [9.119, 2.761, 9.242], [1.209, 1.199, 0.435], [2.082, 4.038, 0.893], [6.401, 3.737, 9.249], [9.036, 0.805, 6.377], [4.085, 2.68, 10.288], [9.447, 8.386, 1.588], [5.724, 9.68, 8.712], [7.916, 8.211, 9.371], [1.639, 9.056, 0.981], [4.69, 5.173, 0.656], [3.086, 10.222, 9.441], [4.475, 7.283, 7.446], [6.646, 6.677, 1.46], [1.232, 0.272, 5.585], [8.148, 4.758, 0.347], [1.575, 1.923, 2.803], [2.498, 3.091, 5.288], [7.055, 9.852, 0.831], [0.12, 7.675, 4.056], [8.584, 6.198, 5.448], [0.33, 8.555, 9.46], [10.344, 3.214, 6.852], [3.458, 0.105, 1.508], [0.291, 6.183, 0.657], [3.86, 9.938, 6.651], [2.311, 6.351, 9.356], [8.357, 9.043, 4.356]], "O": [[1.651, 7.45, 6.944], [0.617, 4.399, 9.16], [10.109, 6.681, 8.243], [4.008, 5.657, 5.421], [6.396, 5.65, 6.648], [7.799, 3.445, 5.954], [5.86, 6.512, 9.182], [5.43, 8.001, 5.085], [8.59, 4.939, 7.902], [0.425, 0.572, 8.26], [7.253, 8.542, 6.638], [8.589, 1.293, 2.487], [0.683, 5.46, 4.912], [5.282, 2.954, 5.128], [7.195, 1.974, 0.504], [6.463, 6.153, 3.93], [3.987, 6.788, 2.705], [4.295, 4.255, 7.625], [8.217, 0.239, 9.049]], "Si": [[7.756, 3.204, 10.121], [9.414, 8.165, 8.504], [0.116, 10.474, 6.753], [9.781, 8.885, 3.243], [4.954, 3.028, 8.865], [2.814, 10.173, 5.258], [3.816, 3.774, 1.043], [1.137, 7.161, 8.416], [9.12, 2.518, 5.862], [7.346, 5.476, 2.69], [7.235, 0.805, 1.649], [9.814, 6.225, 4.285], [0.283, 7.947, 0.678], [9.836, 3.961, 8.315], [7.114, 9.84, 9.66], [9.551, 5.137, 1.27], [0.997, 2.75, 1.376], [1.493, 0.107, 1.889], [2.915, 2.399, 3.824], [4.425, 0.835, 2.708], [8.883, 2.874, 2.847], [4.873, 6.724, 1.374], [8.44, 9.542, 5.988], [3.3, 9.226, 0.445], [1.437, 5.222, 10.313], [4.389, 0.049, 8.135], [4.788, 5.654, 6.839], [7.897, 5.03, 6.451], [4.136, 8.351, 6.123]]}}, "run_times": ["melt and quench on the learned potential PET-MAD-S 1.6, 6 runs (97 to 102 atoms): 6,593 to 8,324 s each on 4 vCPUs (AMD EPYC).", "r²SCAN+rVV10 relaxation in VASP, 6 runs (97 to 102 atoms): 225 to 381 s each on 16 vCPUs (AMD EPYC, Intel Xeon).", "r²SCAN response to a field in VASP, 4 runs (97 to 102 atoms): 371 to 1,039 s each on 16 vCPUs (AMD EPYC, Intel Xeon).", "r²SCAN+rVV10 force constants in VASP, 4 runs (97 to 102 atoms): 329 to 453 s each on 16 vCPUs (AMD EPYC, Intel Xeon).", "r²SCAN+rVV10 elastic constants in VASP, 6 runs (97 to 102 atoms): 447 to 758 s each on 16 vCPUs (AMD EPYC, Intel Xeon).", "HSE06 levels in VASP, 4 runs (97 to 102 atoms): 77 to 129 s each on 16 vCPUs (AMD EPYC, Intel Xeon).", "r²SCAN optical spectrum in VASP, 4 runs (97 to 102 atoms): 241 to 420 s each on 16 vCPUs (AMD EPYC, Intel Xeon)."]}